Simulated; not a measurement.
{"formula": "KClO3", "space_group": "P2_1/m", "property": "an error bar on a formation energy", "method": {"name": "BEEF-vdW's ensemble, starting from the crystal as relaxed in r²SCAN", "program": "VASP 6.6.1", "settings": {"compare": "elements"}, "run_in": "BEEF-vdW", "as_run": ["Energies in BEEF-vdW, by VASP. Each spread is one standard deviation over its ensemble of functionals, with the structures and densities held.", "The crystal was relaxed again in BEEF-vdW, and its volume grew by 11.4%."], "by_quantity": ["formation energy: BEEF-vdW, with its ensemble's spread"], "in_general": "The crystal, its elements and competing phases are relaxed in BEEF-vdW, which has an ensemble of variants (Wellendorff et al., 2012). All variants are GGAs with the same dispersion, so their spread misses shared errors. Of our 124 nonmagnetic compounds, 65% had a measured enthalpy within one spread. BEEF-vdW's formation enthalpies averaged 0.18 eV per atom too shallow for insulators, 0.12 for carbides, nitrides and borides, and about right for intermetallics. VASP gives the energies, their parts, forces and stresses, and ASE makes the ensemble's members from the parts. Our own scripts step the structures to their minima, take differences between phases, and work out the members' spread and shares."}, "notes": ["Energies in BEEF-vdW, by VASP. Each spread is one standard deviation over its ensemble of functionals, with the structures and densities held.", "It wasn't set against any competing phase."], "caution": "Some of these results are doubtful; see the notes after them.", "structure": {"cell": {"a": 4.657, "b": 5.57, "c": 6.904, "beta": 107.95}, "sites": [["K", "2e", 0.1481, 0.25, 0.2896], ["Cl", "2e", 0.4469, 0.25, 0.8259], ["O", "2e", 0.7829, 0.25, 0.8808], ["O", "4f", 0.3385, 0.0351, 0.6949]], "relaxed_in": "r²SCAN", "starting_structure": "a measured one from the Crystallography Open Database"}, "values": {"formation_energy_in_BEEF-vdW_in_eV_per_atom": "-0.748 (relaxed again to a c axis 6% longer than its ground state's)", "spread_of_the_formation_energy_over_BEEF-vdW's_ensemble_in_eV_per_atom": "0.117 (relaxed again to a c axis 6% longer than its ground state's)"}, "notes_on_the_results": {"notes": ["The crystal was relaxed again in BEEF-vdW, and its volume grew by 11.4%.", "Formation energy: −0.748 eV per atom, with a spread of 0.117, from bcc K (space group Im-3m), Cl₂ molecules and O₂ molecules.", "In BEEF-vdW the crystal relaxed again to a c axis 6% longer than its ground state's. So a difference from a value for the ground state's structure may be partly the structure's."], "on_the_method": {"uncertainty_of_the_calculation": {"formation energy": "0.12 eV per atom"}}}, "run_times": {"this_calculation": ["VASP, BEEF-vdW single point, 2 runs (10 atoms): 31 s (30 k-points, light settings) and 1.9 min (120 k-points) on 16 vCPUs (AMD EPYC).", "The learned potential PET-OMat, finite-difference Hessian to precondition DFT's relaxation, 2 runs (10 atoms): 10 to 14 s each on 4 vCPUs (AMD EPYC).", "VASP, BEEF-vdW relaxation, 2 runs (10 atoms): 81 s (24 k-points, 3 steps) and 3.6 min (30 k-points, 7 steps) on 16 vCPUs (AMD EPYC).", "VASP, BEEF-vdW single point with its error ensemble, 4 runs: from 21 s (1 atom, 12×12×12 k-mesh) to 4.4 min (2 atoms, 1 k-point, spin-polarised) on 16 vCPUs, summing to 9.2 min.", "Together these used 4.5 vCPU-hours."]}}